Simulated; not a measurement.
{"series": "Scattering at the faces of CoSi2 (fluorite), with half of a further layer, on random sites", "what_changes": "the face", "about": "These values are gathered from the members' own records, and the series may have further members that aren't given here. A pair of members is compared in the methods that have both. The methods disagree on it if two put it in opposite orders, each by more than any stated margin, and it's otherwise too close to tell if one is within that margin. Signs are counted likewise. A percentage is null where the mean size is within the margin. Agreement between methods doesn't show that they're right.", "quantities": [{"quantity": "drift_lost", "methods_and_checks": ["Plane-wave PAW DFT in the DFT code gave the probabilities with which the face reflects each Bloch state at the Fermi level of a half-infinite crystal into each other one. Boltzmann's equation then gave what that costs a current along the face, with the crystal's own band velocities and one mean free path for all states. Nothing is fitted. Structures were relaxed in r²SCAN (with rVV10 under a sheet), in cells about 1 nm wide, but for steps and ordered layers. A learned potential first relaxed any defects and roughness, and annealed or melted any cover that was laid at random, which may have ordered. All methods share those structures. Faces and their endings were chosen by their geometry, and not by their energies. drift_lost is 0 for a face that keeps every electron's velocity along it, and 1 for a diffuse one, and it passes 1 where electrons are turned back. One minus it is the specularity that gives a thick film the same resistivity under Fuchs' boundary condition on this crystal's own Fermi surface. That isn't the one that the free-electron formula would fit, nor the share that keeps its wavevector. The added resistivity times the thickness is for one such face on a film that is much thicker than the mean free path, and doesn't depend on that path. Both are means over the current's directions in the face, unless one is named. A point defect's cross-section is the rise in drift_lost over the flat bare face's, times the area for each defect. The atoms are frozen. Left out are roughness on scales beyond the cell, any conduction by surface states or by a covering layer itself, collisions while an electron lingers at the face, and a thin film's own quantised bands. This method missed its lab check. The main method differed from 14 measured rises in resistivity of thin single-crystal films, of 6 elemental metals, by a factor of 1.8 on average (all too low), with a guessed roughness or cover and the other face diffuse. In the one magnet it was over fourfold too low. It differed from 12 measured effects of covering or roughening a face by a factor of 2.0 on average, and on differences between one metal's covers did hardly better than predicting none. Nearly all of those measurements are from one laboratory. No compound has a firm check. Earlier calculations of scattering at faces missed too. For adsorbates in eight small cells, a cutoff of 570 eV, a thicker slab and a denser self-consistent mesh each moved drift_lost by at most 1.5%, four times the summed k-points by at most 3% (but one bare face's by 7%), and a deeper and finer relaxation by at most 6%. Cells 1.5 times as wide moved it by at most 3% for four rough faces and by +13% for an oxidised one, and raised four lone adsorbates' cross-sections by 0 to 23%. A smearing of 0.2 eV can itself change a face's reflections. Quantum wave packets, in tight-binding models fitted to DFT, were run on wide unrelaxed films 4 to 10 nm thick, with a lifetime of 15 fs. Their rise over the bulk's resistivity was the following multiple of this model's for the same finite film: 1.07 to 1.4 for rough Cu(111) and Cu(100), 1.4 to 1.6 for rough Rh(111), 1.6 to 2.4 for rough Mo(100), 0.8 to 0.9 for flat Cu(111), 1.2 to 1.3 for flat Rh(111), and 1.6 to 1.9 for flat Mo(100). On flat Cu(100) they gave a rise of 2 to 4%, where this model gives under 0.5%."], "members": [{"member": "CoSi2(111), ending in Si that lies 0.77 Å above the next layer, of Co", "note": "A whole layer of the conductor is 3.07 Å thick. Its own record has a doubt.", "r²SCAN": 0.79, "PBEsol": 0.798, "LAK": 0.783}, {"member": "CoSi2(100), ending in Si", "note": "A whole layer of the conductor is 2.66 Å thick. In this cell the flat bare face is reconstructed, with its outermost atoms 0.23 Å rms off the crystal's period. It may differ in another cell or when warm. Its two samples' drift_lost differs by 0.09.", "r²SCAN": 0.726, "PBEsol": 0.762, "LAK": 0.704}, {"member": "CoSi2(110)"}]}, {"quantity": "one face's added resistivity times the film's thickness, in µΩ cm nm", "methods_and_checks": ["Plane-wave PAW DFT in the DFT code gave the probabilities with which the face reflects each Bloch state at the Fermi level of a half-infinite crystal into each other one. Boltzmann's equation then gave what that costs a current along the face, with the crystal's own band velocities and one mean free path for all states. Nothing is fitted. Structures were relaxed in r²SCAN (with rVV10 under a sheet), in cells about 1 nm wide, but for steps and ordered layers. A learned potential first relaxed any defects and roughness, and annealed or melted any cover that was laid at random, which may have ordered. All methods share those structures. Faces and their endings were chosen by their geometry, and not by their energies. drift_lost is 0 for a face that keeps every electron's velocity along it, and 1 for a diffuse one, and it passes 1 where electrons are turned back. One minus it is the specularity that gives a thick film the same resistivity under Fuchs' boundary condition on this crystal's own Fermi surface. That isn't the one that the free-electron formula would fit, nor the share that keeps its wavevector. The added resistivity times the thickness is for one such face on a film that is much thicker than the mean free path, and doesn't depend on that path. Both are means over the current's directions in the face, unless one is named. A point defect's cross-section is the rise in drift_lost over the flat bare face's, times the area for each defect. The atoms are frozen. Left out are roughness on scales beyond the cell, any conduction by surface states or by a covering layer itself, collisions while an electron lingers at the face, and a thin film's own quantised bands. This method missed its lab check. The main method differed from 14 measured rises in resistivity of thin single-crystal films, of 6 elemental metals, by a factor of 1.8 on average (all too low), with a guessed roughness or cover and the other face diffuse. In the one magnet it was over fourfold too low. It differed from 12 measured effects of covering or roughening a face by a factor of 2.0 on average, and on differences between one metal's covers did hardly better than predicting none. Nearly all of those measurements are from one laboratory. No compound has a firm check. Earlier calculations of scattering at faces missed too. For adsorbates in eight small cells, a cutoff of 570 eV, a thicker slab and a denser self-consistent mesh each moved drift_lost by at most 1.5%, four times the summed k-points by at most 3% (but one bare face's by 7%), and a deeper and finer relaxation by at most 6%. Cells 1.5 times as wide moved it by at most 3% for four rough faces and by +13% for an oxidised one, and raised four lone adsorbates' cross-sections by 0 to 23%. A smearing of 0.2 eV can itself change a face's reflections. Quantum wave packets, in tight-binding models fitted to DFT, were run on wide unrelaxed films 4 to 10 nm thick, with a lifetime of 15 fs. Their rise over the bulk's resistivity was the following multiple of this model's for the same finite film: 1.07 to 1.4 for rough Cu(111) and Cu(100), 1.4 to 1.6 for rough Rh(111), 1.6 to 2.4 for rough Mo(100), 0.8 to 0.9 for flat Cu(111), 1.2 to 1.3 for flat Rh(111), and 1.6 to 1.9 for flat Mo(100). On flat Cu(100) they gave a rise of 2 to 4%, where this model gives under 0.5%."], "members": [{"member": "CoSi2(111), ending in Si that lies 0.77 Å above the next layer, of Co", "note": "A whole layer of the conductor is 3.07 Å thick. Its own record has a doubt.", "r²SCAN": 14.91, "PBEsol": 14.84, "LAK": 14.91}, {"member": "CoSi2(100), ending in Si", "note": "A whole layer of the conductor is 2.66 Å thick. In this cell the flat bare face is reconstructed, with its outermost atoms 0.23 Å rms off the crystal's period. It may differ in another cell or when warm. Its two samples' drift_lost differs by 0.09.", "r²SCAN": 11.89, "PBEsol": 12.6, "LAK": 11.46}, {"member": "CoSi2(110)"}]}]}